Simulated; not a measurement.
{"formula": "ZnGa2Se4", "space_group": "I-4", "property": "relaxed structure and ground state", "method": {"name": "revPBE", "program": "dft", "in_general": "The crystal is relaxed with density functional theory in a plane-wave PAW code, using revPBE, a GGA functional, with spin. DFT starts from a learned potential's guess (PET-MAD or PET-OMat) where that lies near the starting structure, and from the starting structure too where the guess goes far. A few collinear magnetic orders are tried wherever a moment survives, and the relaxation keeps the starting symmetry unless such an order lowers it. All this is at 0 K, for perfectly ordered crystals, without zero-point energy, spin–orbit coupling, a Hubbard U or long-range dispersion forces."}, "values": {"volume_Å3_per_atom": 25.99, "density_g_per_cm3": 4.75, "formation_energy_eV_per_atom": -0.62, "band_gap_eV": 1.41, "least_direct_gap_eV": 1.41, "magnetic_order": "none"}, "structure": {"cell": {"a": 5.704, "c": 11.181}, "sites": [["Zn", "2a", 0, 0, 0], ["Ga", "2b", 0, 0, 0.5], ["Ga", "2c", 0, 0.5, 0.25], ["Se", "8g", 0.2382, 0.2544, 0.6315]], "relaxed_in": "revPBE", "starting_structure": "a calculated one from the Materials Project", "before_relaxation": {"space_group": "I-4", "cell": {"a": 5.561, "c": 10.953}, "sites": [["Zn", "2a", 0, 0, 0], ["Ga", "2b", 0, 0, 0.5], ["Ga", "2c", 0, 0.5, 0.25], ["Se", "8g", 0.2357, 0.2572, 0.6322]]}}, "notes_on_the_results": {"notes": ["Relaxed ZnGa₂Se₄: space group I-4, 7 atoms in the primitive cell, 25.99 Å³ per atom, 4.75 g/cm³", "Neighbours: Zn has 4 Se at 2.52 Å [ZnSe₄ tetrahedron]. Ga1 has 4 Se at 2.47 Å [GaSe₄ tetrahedron]. Ga2 has 4 Se at 2.47 Å [GaSe₄ tetrahedron, angles 107 to 115°]. Se has 2 Ga at 2.47 Å and 1 Zn at 2.52 Å. The shortest Zn–Ga distance is 3.99 Å and Ga–Ga 3.99 Å.", "Formation energy: −0.620 eV per atom, from hcp Zn (space group P6_3/mmc), α-Ga (space group Cmce) and trigonal Se (space group P3_121).", "Magnetism: no moments survive from a start with parallel spins.", "Band gap (revPBE): 1.41 eV, direct, at Γ."]}, "run_times": {"this_calculation": ["revPBE single point, 2 runs (7 atoms): 5 s (4×4×4 k-mesh, spin-polarised) and 6 s (200 k-points) on 4 vCPUs (AMD EPYC).", "revPBE relaxation (7 atoms, 4×4×4 k-mesh, 6 steps): 7 s on 4 vCPUs (AMD EPYC).", "revPBE single point with band energies, 2 runs (7 atoms, 4×4×4 k-mesh): 4 s (bands at 3 k-points) and 7 s (bands at 62 k-points) on 4 vCPUs (AMD EPYC).", "Together these used 1.9 vCPU-minutes."]}}